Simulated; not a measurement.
{"formula": "KCdVBr6", "space_group": "C2/c", "property": "electric field gradients and quadrupole couplings", "method": {"name": "r²SCAN+U+rVV10 (U = 1 eV on V)", "program": "dft", "known_error": "In our tests on 74 crystals, none a known magnet or with a U, 83 quadrupole couplings lay typically 10% from the measured ones, but small ones can be far off, and in four salts with nearly degenerate d orbitals Fe's Mössbauer splittings were mostly 1.6 to 3 times too large."}, "notes": ["The gradients are for atoms at rest. Vzz is the tensor's principal value of largest size. A coupling is the size of eQVzz/h, for the isotope's tabulated quadrupole moment Q (Stone, IAEA, INDC(NDS)-0833, 2021). A site's number counts its element's sites in the structure's order.", "The gradients are those of the magnetic state, whose order, uneven filling of the orbitals or slight distortion can give a site a gradient or an asymmetry that the structure's symmetry forbids. Where it makes a site's atoms differ, the largest is given. An NQR line leaves out the hyperfine field of that order, which would split it.", "The remaining notes are on the crystal's structure and ground state.", "In our tests on five chlorides and bromides, the gap in r²SCAN with a U was up to 1.5 eV too narrow.", "r²SCAN+U+rVV10 can choose the wrong magnetic order, or give one to a crystal that really has none.", "With a U, an order of the d orbitals can distort a crystal far more than it really does."], "caution": "Some of these results are doubtful; see the notes after them.", "structure": {"cell": {"a": 6.912, "b": 11.993, "c": 13.746, "beta": 90.55}, "sites": [["K", "4a", 0, 0, 0], ["Cd", "4e", 0, 0.3336, 0.25], ["V", "4e", 0, 0.668, 0.25], ["Br", "8f", 0.1236, 0.4887, 0.8616], ["Br", "8f", 0.1685, 0.1916, 0.8604], ["Br", "8f", 0.201, 0.1788, 0.3591]], "relaxed_in": "r²SCAN+U+rVV10 (U = 1 eV on V)", "starting_structure": "a calculated one from the Alexandria database"}, "values": {"sites": {"K": {"Vzz_1e21_V_per_m2": -0.53, "asymmetry": 0.27, "isotope": "39K", "quadrupole_coupling_size_MHz": 0.777, "highest_NQR_line_MHz": 0.393}, "Cd": {"Vzz_1e21_V_per_m2": 1.35, "asymmetry": 0.76}, "V": {"Vzz_1e21_V_per_m2": 6.75, "asymmetry": 0.63, "isotope": "51V", "quadrupole_coupling_size_MHz": 8.49, "highest_NQR_line_MHz": 1.74}, "Br1": {"Vzz_1e21_V_per_m2": -19.3, "asymmetry": 0.79, "Vzz_axis": "at 88° to its shortest bond (to V)", "isotope": "79Br", "quadrupole_coupling_size_MHz": 144, "highest_NQR_line_MHz": 79.0}, "Br2": {"Vzz_1e21_V_per_m2": -16.8, "asymmetry": 0.9, "Vzz_axis": "at 88° to its shortest bond (to V)", "isotope": "79Br", "quadrupole_coupling_size_MHz": 125, "highest_NQR_line_MHz": 70.6}, "Br3": {"Vzz_1e21_V_per_m2": -18.5, "asymmetry": 0.75, "Vzz_axis": "at 90° to its shortest bond (to V)", "isotope": "79Br", "quadrupole_coupling_size_MHz": 138, "highest_NQR_line_MHz": 75.4}}}, "ground_state": {"method": "r²SCAN+U+rVV10", "program": "dft", "energy_above_hull_meV_per_atom": 37, "magnetic_order": "antiferromagnetic", "kind_of_order_is_decided_in_this_method": false}, "notes_on_the_results": {"notes": ["By Löwdin's projections, Br1's p orbital along the axis of Vzz holds 1.95 electrons, and the two across it 1.80 each on average; Br2's p orbital along the axis of Vzz holds 1.93 electrons, and the two across it 1.80 each on average; Br3's p orbital along the axis of Vzz holds 1.95 electrons, and the two across it 1.80 each on average. These counts move charge from anions to cations, so they compare only between sites with like neighbours, and to about 0.03 electron. In our tests an imbalance of under 0.2 electron followed the gradient poorly.", "Where the asymmetry is near 1, Vzz's sign and axis say little.", "The remaining notes are on the crystal's structure and ground state.", "The crystal's relaxation began in space group P-31c with 18 atoms in the primitive cell, and didn't keep that symmetry.", "The magnetic order is undecided, since the lowest states are too close to rank with confidence.", "The gap depends on the order: in r²SCAN+U+rVV10 and on the same k-points, another state, with a net moment of 2.0 μB per formula unit, has a gap that is 0.11 eV narrower.", "The electrons with a U may settle in several states, and this is the lowest that a search found in this cell."]}, "run_times": {"this_property": ["r²SCAN+U+rVV10 single point with electric field gradients (36 atoms, 40 k-points, spin-polarised): 71 s on 16 vCPUs (AMD EPYC).", "r²SCAN+U+rVV10 single point (36 atoms, 40 k-points, spin-polarised): 85 s on 16 vCPUs (AMD EPYC).", "Together these used 42 vCPU-minutes."]}}